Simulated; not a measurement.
{"formula": "ScAuZnGa", "space_group": "F-43m", "property": "Bader charges", "method": {"name": "r²SCAN, with Bader's analysis of the density", "program": "our DFT code", "known_error": "In our tests on over 100 crystals, our DFT code's and VASP's mean charges of an element differed by 0.01 e in the median, and by about 0.3 e at most, in perchlorates, where our DFT code's match a calculation with all the electrons."}, "notes": ["A Bader charge is not an oxidation state: in a salt it's usually smaller, and in an alloy it also counts how the atoms share the space.", "Our own script averages the atoms' charges, and gives any maximum of the density on a bond between two like atoms of a non-metal or metalloid to those atoms.", "Electrons between the atoms, as in an electride, count as an atom's unless the density has a maximum there.", "The values leave out spin–orbit coupling."], "values": {"mean_charges_e": {"Sc": 1.53, "Au": -1.31, "Zn": 0.22, "Ga": -0.44}, "mean_basin_volumes_Å3": {"Sc": 10.8, "Au": 24.2, "Zn": 14.2, "Ga": 18.8}}, "structure": {"cell": {"a": 6.48}, "sites": [["Sc", "4a", 0, 0, 0], ["Au", "4c", 0.25, 0.25, 0.25], ["Zn", "4b", 0.5, 0.5, 0.5], ["Ga", "4d", 0.75, 0.75, 0.75]], "relaxed_in": "r²SCAN", "starting_structure": "a calculated one from the Alexandria database"}, "ground_state": {"method": "r²SCAN", "program": "our DFT code", "energy_above_hull_meV_per_atom": 114, "magnetic_order": "none"}, "run_times": {"this_property": ["Our DFT code, r²SCAN single point with Bader charges (4 atoms, 15×15×15 k-mesh): 15 s on 4 vCPUs (AMD EPYC)."]}}